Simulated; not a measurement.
{"formula": "La3RhSn", "space_group": "Amm2", "property": "plasma frequency and Fermi velocity", "method": {"name": "r²SCAN", "program": "The DFT code and BoltzTraP2 26.3.1", "known_error": "In our tests on 28 metals, its plasma frequencies missed the measured ones by 13% in the median and were mostly too high, most of all in the magnets Fe and FeSn, at 1.7 and 2.6 times the measured."}, "notes": ["BoltzTraP2 interpolated the bands from 296 irreducible k-points. The sums over the Fermi surface are at 300 K, without spin–orbit coupling. The plasma frequency is Drude's, unscreened. All electrons are taken to have one mean free path λ, which isn't calculated. Correlations that make electrons heavier are left out.", "These are the figures of the magnetic order that is given, and can change much with that order.", "The remaining notes are on the crystal's structure and ground state.", "r²SCAN can give a metal moments that are too large, or that the real one lacks, and can choose the wrong order."], "structure": {"cell": {"a": 4.713, "b": 15.541, "c": 8.418}, "sites": [["La", "2a", 0, 0, 0], ["La", "2b", 0.5, 0, 0.3887], ["La", "4d", 0, 0.2219, 0.3861], ["La", "4e", 0.5, 0.1287, 0.7237], ["Rh", "4d", 0, 0.0846, 0.6011], ["Sn", "4e", 0.5, 0.1547, 0.1108]], "relaxed_in": "r²SCAN", "starting_structure": "a calculated one from the Open Quantum Materials Database"}, "values": {"plasma_frequency_eV": 1.42, "rms_fermi_velocity_1e5_m_per_s": 2.17, "resistivity_times_mean_free_path_1e-16_ohm_m2": 59.2, "lowest_plasma_frequency_eV": 1.24, "highest_plasma_frequency_eV": 1.54, "resistivity_times_mean_free_path_along_best_axis_1e-16_ohm_m2": 52.8, "resistivity_times_mean_free_path_along_worst_axis_1e-16_ohm_m2": 70.6, "spin_polarisation_of_current_percent": 4}, "ground_state": {"method": "r²SCAN", "program": "dft", "energy_above_hull_meV_per_atom": 65, "magnetic_order": "ferromagnetic"}, "notes_on_the_results": {"notes": ["The plasma frequency is 1.54 eV along b, 1.47 along a and 1.24 along c, with a root mean square of 1.42.", "The resistivity times λ is 52.8 × 10⁻¹⁶ Ω m² along a, 56.9 along b and 70.6 along c, with a harmonic mean of 59.2.", "The mean plasma frequency is 1.02 eV for the majority spin and 0.98 eV for the minority spin, which add in squares. In these sums the two spins have 0.20 and 0.30 states per eV and atom, with root-mean-square velocities of 2.46 and 1.95 × 10⁵ m/s. With one relaxation time, the current's spin polarisation is 4%, in favour of the majority spin.", "The remaining notes are on the crystal's structure and ground state.", "Another structure of this formula, one from Alexandria in space group Pnma, lies 56 meV per atom below the crystal."]}, "run_times": {"this_property": ["r²SCAN single point with band energies, 5 runs (10 atoms, 396 k-points, spin-polarised): from 46 s (bands at 48 k-points) to 5.5 min (bands at 320 k-points) on 16 vCPUs, summing to 12 min.", "BoltzTraP2, band interpolation and Boltzmann transport, 3 runs (10 atoms, 14 bands): from 3 s (129 irreducible k-points) to 4 s (48 irreducible k-points) on 4 vCPUs (Intel Xeon), summing to 10 s.", "Together these used 3.1 vCPU-hours."]}}